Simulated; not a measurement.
{"formula": "Bi3Zn2Ta3O14", "space_group": "R-3m", "property": "relaxed structure and formation energy", "method": {"name": "r²SCAN", "program": "dft", "known_error": "On oxides and halides in our tests, it missed measured formation enthalpies by 0.07 eV per atom and volumes by 1% on average. Its competing phases and elements may have used any of our builds. Put on one zero, their energies agreed within 0.13 meV per atom in nine of ten, but about one magnetic run in fifty ended in another state."}, "notes": ["A learned potential took the relaxation's first steps, and DFT finished it. No distortion of lower symmetry was looked for, except any that an order of spins or orbitals brings, so the crystal may be unstable against one.", "The values with spin–orbit coupling rest on a further run, with no atom moved. All the others leave it out. In our tests on four compounds of Pb, formation energies lay 0.12 eV per atom below measured enthalpies on average without the coupling, and 0.03 below with it.", "The hull is built from a list of measured and predicted phases of these elements, in the same method. Most of those were relaxed by a learned potential and then loosely by DFT, which in a few left the potential's cell as it was.", "In our tests the cohesive energies of 22 transition metals missed by 0.4 eV per atom on average, and a compound carries its elements' errors in proportion.", "Without spin–orbit coupling, which lowers free atoms of Tl, Pb, Bi and Po, the cohesive energy is too high.", "A label such as Zn1 counts that element's sites, in the structure's order.", "Our list of phases has no other structure of this formula, so none was compared.", "The relaxed crystal is itself among the listed phases, one from the Materials Project.", "With spin–orbit coupling a gap in r²SCAN is usually too narrow, so it needn't be nearer the real one than the gap without."], "values": {"formation_energy_eV_per_atom": -2.219, "energy_above_hull_meV_per_atom": 64, "cohesive_energy_eV_per_atom": 5.56, "band_gap_eV": 2.9, "gap_is_direct": true, "least_direct_gap_eV": 2.9, "density_g_per_cm3": 8.96, "volume_Å3_per_atom": 12.84, "magnetic_order": "none", "formation_energy_with_spin_orbit_eV_per_atom": -2.145, "band_gap_with_spin_orbit_eV": 2.28, "least_direct_gap_with_spin_orbit_eV": 2.28, "dimensions_of_bonding": 3, "is_polar": false, "nearest_neighbours_Å": {"Zn–O": 1.86, "Ta–O": 1.97, "Bi–O": 2.4}, "neighbours": {"Bi": "8 O (2 at 2.40, 4 at 2.49 and 2 at 2.66 Å)", "Zn1": "8 O (2 at 1.86 and 6 at 2.69 Å, the nearest two 180° apart)", "Zn2": "6 O at 2.14 Å [ZnO₆ octahedron, angles 78 to 102°]", "Ta": "6 O (2 at 1.97 and 4 at 1.98 Å) [TaO₆ octahedron, angles 86 to 94°]", "O1": "1 Zn at 1.86 Å and 3 Bi at 2.40 Å", "O2": "2 Ta at 1.98 Å (142° apart), 1 Bi at 2.66 Å and 1 Zn at 2.69 Å", "O3": "1 Ta at 1.97 Å, 1 Zn at 2.14 Å (Ta–O–Zn 124°) and 2 Bi at 2.49 Å"}, "shortest_distances_of_other_pairs_Å": {"Bi–Zn": 3.62, "Bi–Ta": 3.62, "Zn–Ta": 3.62, "Bi–Bi": 3.74, "Ta–Ta": 3.74}, "lowest_mixture_of_other_formulas": [{"formula": "BiTaO4", "space_group": "Pnna", "share_of_atoms": 0.818, "formation_energy_eV_per_atom": -2.427, "structure_is_from": "the Materials Project"}, {"formula": "ZnO", "space_group": "P6_3mc", "share_of_atoms": 0.182, "formation_energy_eV_per_atom": -1.636, "structure_is_from": "the Materials Project"}], "energy_above_that_mixture_meV_per_atom": 64}, "structure": {"cell": {"a": 7.488, "c": 17.458}, "sites": [["Bi", "9d", 0.5, 0, 0.5], ["Zn", "3a", 0, 0, 0], ["Zn", "3b", 0, 0, 0.5], ["Ta", "9e", 0.5, 0, 0], ["O", "6c", 0, 0, 0.1066], ["O", "18h", 0.1275, 0.8725, 0.6837], ["O", "18h", 0.1476, 0.8524, 0.4451]], "relaxed_in": "r²SCAN", "before_relaxation": {"source": "a calculated one from the Materials Project", "space_group": "R-3m", "cell": {"a": 7.562, "c": 17.613}, "sites": [["Bi", "9d", 0.5, 0, 0.5], ["Zn", "3a", 0, 0, 0], ["Zn", "3b", 0, 0, 0.5], ["Ta", "9e", 0.5, 0, 0], ["O", "6c", 0, 0, 0.1074], ["O", "18h", 0.1273, 0.8727, 0.6835], ["O", "18h", 0.1483, 0.8517, 0.4455]]}}, "notes_on_the_results": {"notes": ["Through its 8 O, Bi shares edges with 4 Bi, 4 Zn and 4 Ta. Through its 8 O, Zn1 shares edges with 6 Bi and 6 Ta. Through its 6 O, Zn2 shares edges with 6 Bi, and corners with 6 Ta. Through its 6 O, Ta shares edges with 4 Bi and 2 Zn, and corners with 2 Zn and 4 Ta (Ta–O–Ta 142°).", "The formation energy is relative to rhombohedral Bi, hcp Zn, bcc Ta and O₂ molecules.", "No moments survive from a start with parallel spins.", "The band gap is direct, at the zone-boundary point k = (0, 0, 1.5). Here k is in the reciprocal axes of the conventional cell.", "Without spin–orbit coupling, a wide gap in r²SCAN of an oxide of Bi is typically within about 10% of the measured edge of absorption."]}, "run_times": {"relaxation_and_ground_state": ["The learned potential PET-MAD, first guess at the structure, which DFT may not use (22 atoms): 14 s on 4 vCPUs (AMD EPYC).", "r²SCAN single point, 3 runs (22 atoms): from 9 s (3×3×3 k-mesh) to 16 s (50 k-points, spin-polarised) on 4 vCPUs (AMD EPYC), summing to 39 s.", "r²SCAN relaxation (22 atoms, 50 k-points, 5 steps): 10 s on 16 vCPUs (AMD EPYC).", "r²SCAN single point with band energies (22 atoms, 50 k-points, bands at 33 k-points): 8 s on 16 vCPUs (AMD EPYC).", "r²SCAN single point with band energies (22 atoms, 50 k-points, bands at 3 k-points): 11 s on 4 vCPUs (AMD EPYC).", "r²SCAN+SOC single point with band energies, 2 runs (22 atoms, 3×3×3 k-mesh): 11 s (bands at 7 k-points) and 12 s (with a search for the band edges over many further k-points) on 16 vCPUs (AMD EPYC).", "Together these used 15 vCPU-minutes."]}}